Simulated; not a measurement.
{"formula": "TiCr2", "space_group": "P6_3/mmc", "property": "surface energy and work function", "of": {"face": "(1 0 -1 1)", "termination": "half a plane of Cr, with TiCr at 0.36 Å beneath it as cut"}, "method": {"name": "r²SCAN on a slab", "program": "dft", "known_error": "In our r²SCAN tests, work functions were 0.2 eV too low on average and up to 0.7 (37 faces of 16 crystals), and five elements' mean surface energies within 21% of measurement; compounds' are untested."}, "notes": ["The slab has no spin, so any moment that Cr would take up at the face is left out.", "The surface stress is rough: in our test on one face of a metal, it went from 0.8 to 1.9 N/m with the mesh and the thickness.", "The cut leaves half of one plane on each side, and a face that ends in a whole plane can have very different values.", "The slab is bare and stoichiometric. A learned potential (PET-OMat) chose its cut and starting positions, from which r²SCAN relaxed it. A reconstruction may have been missed, and no other thickness was tried.", "The remaining notes are on the crystal's structure and ground state.", "A real form can lie above another if it is made at high pressure or temperature. DFT can also misrank two forms, as r²SCAN puts rutile above anatase, and hcp Co above bcc.", "r²SCAN puts the magnetic metals Cr, Fe and Co too low in energy beside many of their compounds, so one that has been made can seem unstable, most of all where that element is among its competing phases."], "caution": "The crystal's structure or ground state is in some doubt; see the notes after the results.", "values": {"surface_energy_J_per_m2": 3.23, "work_function_eV": 3.54, "tensile_surface_stress_averaged_over_directions_N_per_m": 2.9, "outer_atoms_move_out_from_slab_middle_A": {"Cr": -0.2}}, "structure": {"cell": {"a": 4.856, "c": 7.784}, "sites": [["Ti", "4f", "1/3", "2/3", 0.0604], ["Cr", "2a", 0, 0, 0], ["Cr", "6h", 0.8301, 0.6602, 0.25]], "relaxed_in": "r²SCAN", "starting_structure": "a measured one from the Crystallography Open Database", "slab": {"atoms": 72, "thickness_A": 11.1, "surface_cell": {"a": 9.17, "b": 9.71, "gamma": 105.3}}}, "ground_state": {"method": "r²SCAN", "program": "dft", "energy_above_hull_meV_per_atom": 103, "magnetic_order": "none"}, "notes_on_the_results": {"notes": ["Relaxing forms new Cr–Cr bonds of 1.78 Å in place of severed ones.", "The cut breaks 39.6 Ti–Cr (2.84 Å), 20.9 Cr–Cr (2.41 to 2.47 Å) and 11.6 Ti–Ti (2.95 to 2.96 Å) bonds per nm², for the two new faces together.", "Another cut of this face gives 3.25 J/m², as the mean of its two sides.", "The remaining notes are on the crystal's structure and ground state.", "Its volume ends 6% smaller than in the measured structure from which it began, which is beyond the usual error.", "Another structure of this formula, one from the Materials Project in space group Fd-3m, lies 21 meV per atom below the crystal."]}, "run_times": {"this_property": ["The learned potential PET-OMat, first guess at the structure, which DFT may not use (12 atoms): 9 s on 4 vCPUs (Intel Xeon).", "The learned potential PET-OMat, screening and relaxations of candidate slabs, 3 runs (at most 112 atoms): from 70 s (1 face) to 2.8 min (12 faces) on 16 vCPUs (Intel Xeon), summing to 5.2 min.", "r²SCAN relaxation in a fixed cell, 5 runs (cell with vacuum): from 27 s (24 atoms, 64 k-points, 6 steps) to 5.8 min (72 atoms, 16 k-points, 8 steps) on 16 vCPUs, summing to 11 min.", "r²SCAN single point, 8 runs: from 21 s (24 atoms, 144 k-points, cell with vacuum) to 4.5 min (72 atoms, 36 k-points, cell with vacuum) on 16 vCPUs, summing to 11 min.", "r²SCAN single point, 2 runs (12 atoms, 1,296 k-points): 64 s to 6.5 min each on 4 vCPUs (Intel Xeon).", "Together these used 7.8 vCPU-hours.", "These runs were for 5 cuts of its faces together."]}}